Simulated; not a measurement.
{"material": "amorphous Si₅₁H₄₉ at 1.760 g/cm³", "family": "covalent amorphous films", "design": {"base": "Si", "second": "H", "second_percent": 49, "third": null, "third_percent": 0, "fourth": null, "fourth_percent": 0, "packing": 87}, "nominal_atomic_percent": {"H": 49.0, "Si": 51.0}, "method": "One cell of this glass, which learned potentials quenched from the melt and DFT then relaxed. One cell's values scatter about the glass's. Springs hindered gas molecules from forming while it was hot, and where there is Si they also hinder any O from bonding to C or H. The density is an input. So fast a quench leaves far more dangling bonds than a real film has, and the composition may really crystallise or unmix. VASP then calculated the cells in r²SCAN+rVV10 at one k-point, without spin. A cell counts as relaxed if no force is over 0.15 eV/Å. A learned potential proposes how the ions follow a strain or a field, and directions in which it slides are pinned. That can leave one cell's modulus a fifth too high. The moduli are Voigt's averages, an upper bound. Neighbours are counted within 0.4 Å of the sum of their covalent radii but not across four-membered rings, and their means are over the atoms other than hydrogen. The mean bond length averages each kind of bond's median, and leaves out bonds to hydrogen. The formation energy is from the elements' crystals and molecules, whose runs had their own cutoff and k-meshes, with no correction. The electrons' responses are plain r²SCAN's. The spectrum is of independent electrons on a finer mesh, with the empty bands raised by HSE06's shift. The index is at 633 nm, from ε∞ in a finite field, with that spectrum's dispersion. A defect's absorption can pull a cell's index below √ε∞.", "check_against_measurements": {"summary": "Against measurements on deposited films, at their measured densities, this method's mean error, and its root-mean-square error in a change, were: Young's modulus 15% high and 31% (9 cases, and 4 with no value); index 31% high and 76% (10 cases, and 7 with no value); dielectric constant κ 4% low and 23% (13 cases, and 1 with no value). Over amorphous materials of all sorts, they were 1% high and 2% for 50 bond lengths, and 1% high and 13% for 53 coordination numbers. The index did no better than predicting no change. No formation energy or thermal conductivity was compared.", "properties": {"Young's modulus": {"bar": "missed, with an error in a change of 31%, against a bar of 22% and 143% for predicting no change", "least_change_taken_as_resolved": "37%"}, "dielectric constant κ": {"bar": "missed, with an error in a change of 23%, against a bar of 15% and 40% for predicting no change", "least_change_taken_as_resolved": "27%"}, "mean bond length": {"bar": "missed, with an error in a change of 2.7% among films, against a bar of 2% and 22% for predicting no change", "least_change_taken_as_resolved": "4%"}, "mean coordination number": {"bar": "missed, with an error in a change of 13% (15% among films), against a bar of 10% and 69% for predicting no change", "least_change_taken_as_resolved": "17%"}}, "failed": {"refractive index": "an error in a change of 76%, against a bar of 3.5% and 18% for predicting no change"}}, "atoms_in_the_cell": {"H": 74, "Si": 77}, "density_g_per_cm3": 1.76, "youngs_modulus_gpa": 43.57, "mean_coordination": 3.987, "mean_bond_length_angstrom": 2.347, "formation_energy_ev_per_atom": 0.164, "pressure_gpa": 0.954, "bulk_modulus_gpa": 30.54, "shear_modulus_gpa": 17.259, "failures": [], "structure_from_the_learned_potential": {"cubic_cell_side_angstrom": 12.828, "positions_angstrom": {"H": [[2.435, 11.347, 7.967], [11.446, 10.839, 4.039], [9.318, 5.902, 3.668], [0.654, 5.155, 11.491], [1.024, 2.553, 3.14], [3.175, 1.609, 3.098], [11.263, 12.805, 5.074], [11.86, 12.043, 1.79], [10.239, 8.997, 9.686], [0.088, 10.054, 7.986], [1.307, 6.761, 0.258], [12.631, 3.412, 1.35], [1.642, 11.299, 3.952], [6.151, 0.646, 3.368], [7.611, 4.474, 3.011], [12.202, 5.684, 9.559], [1.504, 10.656, 9.981], [11.409, 5.63, 4.685], [0.383, 2.13, 6.202], [7.228, 11.493, 2.161], [0.036, 0.989, 9.449], [7.823, 2.983, 11.684], [8.409, 1.975, 3.131], [4.647, 2.558, 11.85], [9.426, 9.804, 7.605], [4.529, 0.139, 1.729], [1.8, 8.421, 1.877], [3.255, 2.54, 6.785], [1.665, 1.057, 4.868], [1.023, 10.619, 1.802], [10.776, 2.906, 11.314], [6.083, 4.259, 7.185], [9.86, 3.91, 5.009], [5.248, 4.364, 10.755], [8.001, 7.351, 7.292], [7.748, 4.501, 10.054], [4.981, 1.999, 1.303], [9.683, 7.789, 4.805], [1.327, 10.896, 6.102], [8.17, 9.951, 5.907], [10.674, 4.324, 2.471], [2.076, 2.692, 11.266], [9.057, 2.183, 10.124], [5.081, 3.411, 2.856], [4.505, 2.352, 9.834], [7.844, 7.942, 4.036], [12.771, 12.383, 7.395], [0.806, 7.009, 3.712], [10.13, 2.104, 8.155], [12.588, 6.174, 7.191], [2.544, 9.699, 4.281], [6.165, 1.185, 12.287], [11.491, 7.811, 8.468], [11.075, 4.926, 11.524], [2.894, 5.049, 12.324], [9.933, 11.253, 5.835], [0.191, 4.627, 3.25], [7.941, 2.584, 1.198], [2.649, 4.966, 3.824], [2.858, 2.363, 0.696], [2.654, 4.565, 1.806], [12.114, 3.278, 8.752], [8.314, 2.941, 6.43], [8.922, 0.819, 5.972], [4.056, 6.226, 3.953], [1.811, 0.835, 7.616], [3.22, 12.381, 4.53], [0.343, 9.316, 3.422], [9.178, 10.529, 3.075], [1.101, 7.183, 10.284], [6.978, 2.685, 8.081], [1.99, 3.184, 8.87], [0.809, 5.439, 5.438], [1.243, 8.012, 6.648]], "Si": [[7.092, 4.874, 4.352], [11.057, 1.638, 12.041], [7.511, 0.389, 6.196], [6.923, 7.061, 0.181], [2.354, 4.627, 8.92], [5.732, 9.388, 7.865], [2.938, 10.647, 9.174], [12.592, 4.738, 4.662], [8.903, 9.474, 12.302], [6.705, 7.143, 4.562], [11.005, 8.173, 5.354], [11.959, 2.775, 5.706], [10.96, 3.284, 7.811], [1.72, 11.7, 2.539], [9.959, 5.901, 11.554], [7.387, 3.496, 0.174], [6.852, 1.216, 8.261], [9.351, 10.018, 9.073], [12.535, 7.993, 3.573], [3.659, 4.862, 0.759], [11.133, 10.483, 5.447], [4.182, 12.677, 5.608], [4.802, 6.831, 1.157], [10.066, 12.072, 9.864], [4.46, 5.183, 9.795], [9.608, 9.29, 1.89], [2.147, 2.161, 4.023], [3.726, 11.798, 1.292], [5.88, 1.211, 4.73], [4.727, 7.449, 3.447], [7.326, 0.326, 11.932], [0.712, 11.335, 11.279], [11.31, 1.1, 4.108], [5.122, 10.558, 5.907], [11.312, 6.922, 7.298], [12.789, 0.457, 2.389], [4.496, 7.384, 10.464], [3.885, 8.36, 12.518], [6.866, 7.454, 10.608], [7.31, 11.038, 5.381], [9.898, 5.586, 2.352], [3.688, 8.981, 4.88], [6.159, 11.191, 11.348], [3.137, 5.431, 6.839], [2.628, 12.466, 12.137], [5.257, 10.154, 0.406], [1.669, 8.195, 0.416], [1.946, 1.847, 12.48], [8.523, 5.465, 0.514], [9.671, 5.29, 7.749], [12.707, 9.419, 12.365], [3.222, 1.138, 7.283], [5.272, 3.459, 4.334], [12.734, 2.065, 0.717], [7.151, 9.661, 9.81], [5.089, 3.099, 0.326], [10.786, 7.983, 12.315], [0.057, 11.011, 6.85], [11.09, 7.47, 1.816], [8.39, 0.874, 9.946], [12.087, 0.175, 10.436], [9.917, 11.522, 12.145], [8.698, 4.259, 5.877], [8.142, 11.704, 3.317], [8.451, 5.783, 9.759], [4.666, 1.092, 9.066], [0.729, 5.748, 10.137], [2.707, 7.718, 6.65], [9.312, 0.836, 2.823], [4.219, 12.113, 10.435], [11.303, 10.682, 0.91], [6.561, 7.403, 6.893], [9.249, 0.629, 0.406], [3.692, 8.566, 8.625], [5.365, 5.487, 7.638], [3.107, 4.087, 4.925], [7.336, 9.094, 1.15]]}}, "structure_relaxed_by_dft": {"cubic_cell_side_angstrom": 12.828, "positions_angstrom": {"H": [[2.571, 11.422, 7.921], [11.481, 10.801, 4.013], [9.333, 5.884, 3.598], [0.653, 5.079, 11.546], [1.041, 2.627, 3.133], [3.219, 1.704, 3.107], [11.11, 12.724, 4.977], [11.797, 12.215, 1.776], [10.128, 8.812, 9.723], [0.083, 10.246, 8.05], [1.331, 6.705, 0.398], [12.671, 3.522, 1.245], [1.594, 11.36, 3.978], [6.006, 0.784, 3.365], [7.581, 4.547, 2.994], [12.202, 5.669, 9.604], [1.527, 10.674, 9.932], [11.314, 5.574, 4.759], [0.336, 2.055, 6.166], [6.864, 12.002, 2.026], [0.06, 0.914, 9.471], [7.775, 3.042, 11.575], [8.411, 2.235, 3.077], [4.656, 2.519, 11.894], [9.414, 9.807, 7.653], [4.476, 0.124, 1.741], [1.876, 8.53, 1.855], [3.361, 2.547, 6.817], [1.719, 1.145, 4.9], [0.896, 10.63, 1.841], [10.775, 2.897, 11.206], [6.038, 4.243, 7.161], [9.804, 3.774, 5.024], [5.241, 4.369, 10.803], [8.014, 7.326, 7.307], [7.705, 4.502, 9.975], [5.068, 2.005, 1.36], [9.779, 7.642, 4.814], [1.452, 10.725, 6.115], [8.23, 10.037, 5.585], [10.462, 4.087, 2.465], [2.147, 2.649, 11.251], [9.058, 2.089, 10.107], [5.063, 3.489, 2.888], [4.662, 2.322, 9.868], [7.901, 8.009, 4.165], [0.091, 12.464, 7.101], [1.007, 6.998, 3.792], [10.125, 2.085, 8.237], [12.675, 6.09, 7.251], [2.573, 9.75, 4.238], [6.159, 1.206, 12.192], [11.565, 7.803, 8.464], [11.021, 4.866, 11.515], [2.906, 5.021, 12.334], [10.025, 11.112, 5.922], [0.039, 4.584, 3.239], [7.998, 2.647, 1.099], [2.601, 5.11, 3.847], [2.885, 2.322, 0.716], [2.621, 4.529, 1.828], [12.149, 3.28, 8.727], [8.185, 3.018, 6.546], [8.895, 0.93, 5.856], [4.145, 6.238, 3.998], [1.817, 0.923, 7.708], [3.193, 12.376, 4.568], [0.351, 9.252, 3.361], [9.007, 10.898, 2.58], [1.138, 7.133, 10.345], [7.004, 2.601, 8.154], [2.003, 3.154, 8.827], [0.755, 5.321, 5.425], [1.221, 8.072, 6.604]], "Si": [[7.111, 4.926, 4.361], [11.06, 1.666, 11.999], [7.509, 0.426, 6.099], [6.917, 7.157, 0.2], [2.345, 4.599, 8.943], [5.731, 9.391, 7.86], [2.93, 10.688, 9.164], [12.488, 4.671, 4.668], [9.013, 9.467, 12.621], [6.736, 7.195, 4.584], [11.111, 8.068, 5.317], [11.891, 2.692, 5.704], [10.958, 3.247, 7.827], [1.633, 11.72, 2.543], [9.966, 5.911, 11.509], [7.388, 3.546, 0.093], [6.892, 1.113, 8.242], [9.337, 9.928, 9.136], [12.655, 7.877, 3.539], [3.644, 4.837, 0.794], [11.211, 10.383, 5.416], [4.154, 12.677, 5.651], [4.791, 6.822, 1.151], [10.069, 11.95, 9.998], [4.45, 5.153, 9.813], [9.752, 9.029, 2.182], [2.166, 2.239, 4.018], [3.671, 11.771, 1.32], [5.793, 1.29, 4.756], [4.762, 7.472, 3.439], [7.318, 0.31, 11.953], [0.662, 11.306, 11.363], [11.222, 1.074, 4.086], [5.173, 10.577, 5.895], [11.416, 6.881, 7.307], [12.73, 0.517, 2.354], [4.49, 7.379, 10.432], [3.858, 8.347, 12.491], [6.856, 7.469, 10.628], [7.301, 11.115, 5.153], [9.924, 5.475, 2.302], [3.703, 9.012, 4.855], [6.165, 11.147, 11.447], [3.117, 5.466, 6.871], [2.605, 12.431, 12.149], [5.218, 10.097, 0.482], [1.674, 8.154, 0.426], [1.968, 1.83, 12.484], [8.508, 5.52, 0.47], [9.715, 5.292, 7.74], [12.725, 9.353, 12.337], [3.237, 1.153, 7.338], [5.248, 3.558, 4.371], [12.741, 2.138, 0.684], [7.106, 9.671, 9.82], [5.113, 3.098, 0.357], [10.816, 7.927, 12.38], [0.152, 11.014, 6.773], [11.319, 7.199, 1.741], [8.396, 0.767, 9.964], [12.078, 0.126, 10.46], [9.986, 11.527, 12.319], [8.691, 4.249, 5.894], [7.951, 11.878, 3.038], [8.435, 5.786, 9.733], [4.72, 1.046, 9.1], [0.729, 5.704, 10.199], [2.686, 7.761, 6.631], [9.211, 1.009, 2.796], [4.241, 12.079, 10.479], [11.305, 10.489, 1.039], [6.566, 7.385, 6.924], [9.255, 0.689, 0.405], [3.67, 8.594, 8.607], [5.356, 5.479, 7.66], [3.077, 4.192, 4.913], [7.316, 9.101, 1.392]]}}, "run_times": ["melt and quenches on learned NEPs in LAMMPS, and an anneal on PET-MAD-S 1.6, 6 runs (151 atoms): 4,436 to 7,321 s each on 4 vCPUs (AMD EPYC, Intel Xeon).", "r²SCAN+rVV10 relaxation in VASP, 6 runs (151 atoms): 380 to 1,554 s each on 16 vCPUs (AMD EPYC, Intel Xeon).", "r²SCAN response to a field in VASP, 4 runs (151 atoms): 523 to 1,270 s each on 16 vCPUs (AMD EPYC, Intel Xeon).", "r²SCAN+rVV10 force constants in VASP, 3 runs (151 atoms): 516 to 807 s each on 16 vCPUs (AMD EPYC).", "r²SCAN+rVV10 elastic constants in VASP, 6 runs (151 atoms): 769 to 1,863 s each on 16 vCPUs (AMD EPYC, Intel Xeon).", "HSE06 levels in VASP, 4 runs (151 atoms): 65 to 123 s each on 16 vCPUs (AMD EPYC, Intel Xeon).", "r²SCAN optical spectrum in VASP, 4 runs (151 atoms): 467 to 671 s each on 16 vCPUs (AMD EPYC).", "r²SCAN+rVV10 force constants in VASP, with no result: 685 s on 16 vCPUs (AMD EPYC)."]}